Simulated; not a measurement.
{"material": "I4/mcm CoSn₂(110) on Fm-3m Pt(100)", "family": "joints between two conductors", "design": {"substrate": "Pt", "film": "CoSn2", "fit": 1}, "method": "One abrupt interface between two stoichiometric slabs in vacuum, at 0 K, with the film strained to the substrate. Indices are on the axes of each space group's standard setting. Each crystal was relaxed beforehand in r²SCAN+rVV10 in VASP. The learned potential PET-MAD ranked its faces and endings, and with D3 chose the arrangement, and but for magnetic metals and some other magnets set the film's thinning and inner displacements and each slab's far face, which DFT holds as they are. r²SCAN+rVV10 in our DFT code (PAW, 480 eV, dipole correction) relaxed up to 6 Å on each side of the interface, and the same atoms of each slab alone, for up to three pairs of endings. The values are those of the pair with the highest work of separation less the cost of its two cuts, which is the potential's less what the bare slabs gain in DFT.", "check_against_measurements": {"summary": "The works were compared with published values for 30 pairs. The 6 pairs of solid elements, whose values rest on estimated surface energies, were 0.27 J/m² off (root mean square), but the 24 of a metal on a carbide, nitride or boride, mostly measured as liquid drops and then raised by 28% (the median by which the solid metals' calculated surface energies exceed their liquids' measured surface tensions), were 1.3 J/m² too high on average, and their differences hardly beat predicting none (1.15 against 1.26 J/m²). The work functions of 41 faces, nearly all of elements, were 0.31 eV off, and 0.11 eV too low on average. Works between other compounds, and the distance, are unchecked. About a fifth of the library was added after this comparison: most of its magnets, ordered alloys and semimetals, every crystal of over 24 atoms, and those with Pr, Nd or a noble gas.", "properties": {"work of separation": {"bar": "missed, with an error in a change of 1.18 J/m², against a bar of 0.45 and 1.44 for predicting no change", "least_change_taken_as_resolved": "1.45 J/m²"}, "contact potential": {"bar": "missed, with an error in a change of 0.41 eV, against a bar of 0.30 and 0.82 for predicting no change", "least_change_taken_as_resolved": "0.45 eV"}}}, "warnings": ["Nothing tests how far the two crystals would react in time, or whether this interface could be grown. Other faces, endings or oxygen contents can give very different values."], "caution": "Some of these results are doubtful; see the notes after them.", "substrate": {"formula": "Pt", "space_group": "Fm-3m", "lattice_lengths_A": [3.935, 3.935, 3.935], "face": "(100)", "cells_in_the_ending": 1, "outer_planes_before_relaxing": "Pt, Pt at 2.0 Å", "bare_work_function_eV": 5.82}, "film": {"formula": "CoSn2", "space_group": "I4/mcm", "lattice_lengths_A": [6.29, 6.29, 5.416], "face": "(110)", "cells_in_the_ending": 1, "outer_planes_before_relaxing": "Sn, Sn at 1.5 Å, Co₂ at 2.2 Å, Sn at 3.0 Å (the cut goes through a plane of Sn₂, and leaves it partly filled, with Sn)", "on_the_relaxed_bare_face": "each element's outermost atom lies at a depth of 0.0 Å for Sn and 2.4 Å for Co", "note": "The lattice lengths are the unstrained crystal's, and the bare levels the strained film's.", "bare_work_function_eV": 4.6}, "fit": "3 cells of CoSn₂(110) on 10 of Pt(100), with [001] along [011], in 77.4 Å² and 114 atoms; the film is strained by +4.3% and +2.8% in the plane and −1.8% along its normal", "values": {"work_of_separation_J_per_m2": 3.62, "shortest_distance_across_A": 2.63, "contact_potential_eV": -1.22}, "standard_errors": {"work_of_separation_J_per_m2": 0.01, "contact_potential_eV": 0.01, "shortest_distance_across_A": 0.02}, "definitions": {"work_of_separation_J_per_m2": "The energy to part the interface into two relaxed slabs, with the film still strained.", "shortest_distance_across_A": "The shortest distance between an atom of the substrate and one of the film.", "contact_potential_eV": "The film's work function less the substrate's, on the bare faces that join.", "standard_errors": "Rough allowances for tied endings, a field in a slab, charge in r²SCAN's bands or a semimetal's gap on the k-mesh. They aren't statistical, and leave out the method's own error."}, "search": ["the learned potential PET-MAD, with D3's dispersion, relaxed 30 placings of 3 pairs of endings, and has a work of separation of 3.41 J/m² for this one", "CoSn₂ ends, before relaxing and in one cell of its face, in Sn, Sn at 1.5 Å, Co₂ at 2.2 Å, Sn at 3.0 Å (the cut goes through a plane of Sn₂, and leaves it partly filled, with Sn)"], "other_endings": ["in the same DFT with CoSn₂ ending in Sn₂, Sn at 1.5 Å, Co₂ at 2.2 Å, Sn at 3.0 Å, which ranks 0.03 J/m² behind: contact potential −1.25 eV and work of separation 3.65 J/m², with a bare work function of 4.58 eV for CoSn₂ and Sn–Pt nearest across (its joined cell's furthest atom, of Sn, moved 0.44 Å)", "in the same DFT with CoSn₂ ending in Sn, Co₂ at 0.7 Å, Sn at 1.5 Å, Sn₂ at 3.0 Å, which ranks 0.22 J/m² behind: contact potential −1.42 eV and work of separation 3.47 J/m², with a bare work function of 4.40 eV for CoSn₂ and Sn–Pt nearest across (its joined cell's furthest atom, of Sn, moved 0.78 Å)", "another pair of endings ties with the first, in this ranking or in the potential's alone, so its values could have come first"], "bonding": "shortest distance across 2.63 Å (Sn–Pt, the film's atom first); contacts within 1.17 times their covalent radii and 0.7 Å of both atoms' shortest: Sn–Pt 33.6 per nm² at 2.63–3.09 Å", "structure": {"cell_A": [[-5.566, 0.0, 0.0], [-2.783, -13.914, 0.0], [0.0, 0.0, 38.4]], "symbols": "Pt Pt Pt Pt Pt Pt Pt Pt Pt Pt Pt Pt Pt Pt Pt Pt Pt Pt Pt Pt Pt Pt Pt Pt Pt Pt Pt Pt Pt Pt Pt Pt Pt Pt Pt Pt Pt Pt Pt Pt Pt Pt Pt Pt Pt Pt Pt Pt Pt Pt Pt Pt Pt Pt Pt Pt Pt Pt Pt Pt Sn Sn Co Co Sn Sn Sn Sn Co Co Sn Sn Sn Sn Co Co Sn Sn Sn Sn Co Co Sn Sn Sn Sn Co Co Sn Sn Sn Sn Co Co Sn Sn Sn Sn Co Co Sn Sn Sn Sn Co Co Sn Sn Sn Sn Co Co Sn Sn", "substrate_atoms": 60, "positions_from_the_learned_potential_A": [[-4.17, -9.74, 7.18], [-5.57, -11.13, 9.1], [-4.18, -9.74, 11.06], [-5.56, -11.14, 13.0], [-4.17, -9.72, 14.95], [-5.55, -11.16, 16.88], [-4.17, -6.95, 7.18], [-5.57, -8.35, 9.1], [-4.18, -6.96, 11.06], [-5.56, -8.34, 13.03], [-4.17, -6.94, 15.04], [-5.55, -8.45, 17.07], [-4.17, -4.17, 7.18], [-5.57, -5.57, 9.1], [-4.18, -4.17, 11.06], [-5.56, -5.58, 13.03], [-4.17, -4.18, 14.96], [-5.57, -5.46, 17.07], [-4.17, -1.39, 7.18], [-5.57, -2.78, 9.1], [-4.18, -1.39, 11.06], [-5.56, -2.78, 13.0], [-4.17, -1.34, 14.99], [-5.56, -2.75, 16.88], [-6.96, -9.74, 7.18], [-2.78, -11.13, 9.1], [-6.96, -9.74, 11.06], [-2.78, -11.14, 13.0], [-6.95, -9.73, 14.96], [-2.78, -11.16, 16.88], [-6.96, -6.95, 7.18], [-2.78, -8.35, 9.1], [-1.39, -6.96, 11.06], [-2.78, -8.34, 13.03], [-6.95, -6.97, 15.04], [-2.79, -8.45, 17.07], [-1.39, -4.17, 7.18], [-2.78, -5.57, 9.1], [-1.39, -4.17, 11.06], [-2.78, -5.58, 13.03], [-1.39, -4.19, 14.95], [-2.77, -5.46, 17.07], [-1.39, -1.39, 7.18], [-2.78, -2.78, 9.1], [-1.39, -1.39, 11.06], [-2.78, -2.78, 13.0], [-1.38, -1.34, 15.0], [-2.77, -2.75, 16.88], [-4.17, -12.52, 7.18], [-2.78, -0.0, 9.1], [-4.18, -12.52, 11.06], [-5.56, -13.91, 13.03], [-4.17, -12.57, 15.01], [-5.5, -13.91, 17.29], [-6.96, -12.52, 7.18], [-0.0, -0.0, 9.1], [-6.96, -12.52, 11.06], [-2.78, -13.91, 13.03], [-6.95, -12.57, 14.99], [-2.82, -13.91, 17.27], [-1.39, -2.06, 31.22], [-4.17, -13.14, 30.44], [-2.78, -2.31, 29.03], [-5.57, -2.31, 29.03], [-1.39, -4.66, 28.76], [-4.17, -12.4, 27.01], [-1.39, -1.49, 27.05], [-1.39, -4.62, 25.61], [-5.56, -2.31, 24.9], [-2.78, -2.31, 24.9], [-4.17, -13.9, 24.2], [-1.39, -3.06, 22.78], [-1.39, -6.07, 22.82], [-4.16, -13.91, 19.94], [-2.74, -2.45, 20.73], [-5.61, -2.45, 20.73], [-6.95, -7.06, 18.82], [-1.39, -3.74, 18.94], [-4.17, -6.69, 31.22], [-4.17, -3.86, 30.44], [-5.56, -6.95, 29.03], [-2.78, -6.95, 29.03], [-4.17, -9.29, 28.76], [-4.17, -3.12, 27.01], [-4.17, -6.12, 27.05], [-4.17, -9.26, 25.61], [-2.78, -6.94, 24.9], [-5.56, -6.94, 24.9], [-4.17, -4.62, 24.2], [-4.17, -7.82, 22.82], [-4.17, -10.83, 22.78], [-4.17, -4.61, 21.15], [-5.56, -6.94, 20.91], [-2.78, -6.95, 20.91], [-4.17, -10.17, 18.93], [-4.17, -6.84, 18.82], [-6.95, -11.33, 31.22], [-6.95, -8.5, 30.44], [-2.78, -11.59, 29.03], [-5.57, -11.58, 29.03], [-4.17, -0.02, 28.76], [-6.95, -7.76, 27.01], [-6.95, -10.76, 27.05], [-6.95, -13.9, 25.61], [-5.56, -11.58, 24.9], [-2.78, -11.58, 24.9], [-6.95, -9.26, 24.2], [-6.95, -12.42, 22.66], [-4.17, -1.47, 22.67], [-6.96, -9.28, 21.14], [-2.83, -11.45, 20.72], [-5.52, -11.44, 20.73], [-4.17, -1.67, 18.83], [-6.95, -12.23, 18.83]], "relaxed_positions_A": [[-4.17, -9.74, 7.18], [-5.57, -11.13, 9.1], [-4.18, -9.74, 11.06], [-5.57, -11.14, 13.0], [-4.17, -9.73, 14.94], [-5.56, -11.17, 16.88], [-4.17, -6.95, 7.18], [-5.57, -8.35, 9.1], [-4.18, -6.96, 11.06], [-5.57, -8.34, 13.01], [-4.17, -6.94, 15.02], [-5.55, -8.45, 17.04], [-4.17, -4.17, 7.18], [-5.57, -5.57, 9.1], [-4.18, -4.17, 11.06], [-5.57, -5.58, 13.01], [-4.17, -4.18, 14.95], [-5.58, -5.46, 17.04], [-4.17, -1.39, 7.18], [-5.57, -2.78, 9.1], [-4.18, -1.39, 11.06], [-5.57, -2.78, 13.0], [-4.17, -1.35, 14.97], [-5.57, -2.74, 16.88], [-6.96, -9.74, 7.18], [-2.78, -11.13, 9.1], [-6.96, -9.74, 11.06], [-2.78, -11.14, 13.0], [-6.96, -9.73, 14.95], [-2.79, -11.17, 16.88], [-6.96, -6.95, 7.18], [-2.78, -8.35, 9.1], [-1.39, -6.96, 11.06], [-2.78, -8.34, 13.01], [-6.96, -6.97, 15.02], [-2.8, -8.44, 17.04], [-1.39, -4.17, 7.18], [-2.78, -5.57, 9.1], [-1.39, -4.17, 11.06], [-2.78, -5.58, 13.01], [-1.39, -4.18, 14.94], [-2.76, -5.47, 17.04], [-1.39, -1.39, 7.18], [-2.78, -2.78, 9.1], [-1.39, -1.39, 11.06], [-2.78, -2.78, 13.0], [-1.39, -1.34, 14.99], [-2.78, -2.74, 16.88], [-4.17, -12.52, 7.18], [-2.78, -0.0, 9.1], [-4.18, -12.52, 11.06], [-5.56, -13.91, 13.0], [-4.17, -12.58, 14.98], [-5.52, -13.91, 17.25], [-6.96, -12.52, 7.18], [-0.0, -0.0, 9.1], [-6.96, -12.52, 11.06], [-2.78, -13.91, 13.0], [-6.95, -12.57, 14.97], [-2.82, -13.91, 17.24], [-1.39, -2.06, 31.25], [-4.17, -13.14, 30.47], [-2.78, -2.31, 29.06], [-5.57, -2.31, 29.06], [-1.39, -4.66, 28.79], [-4.17, -12.39, 27.04], [-1.39, -1.48, 27.08], [-1.39, -4.62, 25.64], [-5.56, -2.3, 24.93], [-2.78, -2.3, 24.93], [-4.17, -13.9, 24.23], [-1.39, -3.04, 22.82], [-1.39, -6.1, 22.83], [-4.17, -13.9, 20.01], [-2.69, -2.41, 20.73], [-5.66, -2.4, 20.73], [-6.96, -7.12, 18.83], [-1.39, -3.75, 18.93], [-4.17, -6.69, 31.25], [-4.17, -3.86, 30.47], [-5.56, -6.95, 29.06], [-2.79, -6.95, 29.06], [-4.17, -9.29, 28.79], [-4.17, -3.12, 27.04], [-4.17, -6.12, 27.08], [-4.17, -9.26, 25.64], [-2.78, -6.94, 24.93], [-5.56, -6.94, 24.93], [-4.17, -4.62, 24.23], [-4.17, -7.8, 22.83], [-4.17, -10.85, 22.81], [-4.18, -4.57, 21.18], [-5.56, -6.95, 20.9], [-2.78, -6.95, 20.9], [-4.17, -10.16, 18.93], [-4.17, -6.79, 18.83], [-6.95, -11.33, 31.25], [-6.95, -8.5, 30.47], [-2.78, -11.58, 29.06], [-5.57, -11.58, 29.06], [-4.17, -0.02, 28.79], [-6.96, -7.76, 27.04], [-6.96, -10.76, 27.08], [-6.95, -13.9, 25.64], [-5.56, -11.58, 24.93], [-2.78, -11.58, 24.93], [-6.95, -9.26, 24.23], [-6.95, -12.41, 22.68], [-4.17, -1.48, 22.67], [-6.95, -9.32, 21.18], [-2.87, -11.5, 20.73], [-5.47, -11.5, 20.73], [-4.18, -1.66, 18.85], [-6.96, -12.24, 18.85]], "largest_force_eV_per_A": 0.035}, "notes_on_the_results": {"warnings": ["The joined cell has rearranged, moving an atom of Sn in CoSn₂ by 2.7 Å, and another search could end elsewhere.", "Alone, the slab of CoSn₂ has rearranged, moving an atom of Sn by 3.0 Å. Its bare levels are that slab's, and the work is measured against it."]}, "run_times": ["structure search with the learned potential PET-MAD and D3 (114 atoms): 208 s on 16 vCPUs (AMD EPYC).", "r²SCAN+rVV10 relaxation of a slab in our DFT code, 7 runs (54 to 114 atoms): 45 to 717 s each on 16 vCPUs (AMD EPYC).", "r²SCAN+rVV10 single point of a slab in our DFT code, 7 runs (54 to 114 atoms): 34 to 337 s each on 16 vCPUs (AMD EPYC)."]}